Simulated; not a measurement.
{"formula": "PbHg2O2(SO4)", "space_group": "P-1", "property": "relaxed structure and formation energy", "method": {"name": "r²SCAN", "program": "dft", "known_error": "On layered and molecular crystals in our tests, it missed measured formation enthalpies by 0.09 eV per atom on average, and without dispersion forces made volumes 4% too large. Its competing phases and elements may have used any of our builds. Put on one zero, their energies agreed within 0.13 meV per atom in nine of ten, but about one magnetic run in fifty ended in another state."}, "notes": ["The values with spin–orbit coupling rest on a further run, with no atom moved. All the others leave it out. In our tests on four compounds of Pb, formation energies lay 0.12 eV per atom below measured enthalpies on average without the coupling, and 0.03 below with it.", "The hull is built from a list of measured and predicted phases of these elements, in the same method. Most of those were relaxed by a learned potential and then loosely by DFT, which in a few left the potential's cell as it was.", "Without spin–orbit coupling, which lowers free atoms of Tl, Pb, Bi and Po, the cohesive energy is too high.", "A label such as Hg1 counts that element's sites, in the structure's order.", "Our list of phases has no other structure of this formula, so none was compared.", "The gap in r²SCAN is typically 20 to 30% too narrow, by our tests."], "caution": "Some of these results are doubtful; see the notes after them.", "structure": {"cell": {"a": 6.755, "b": 7.52, "c": 7.794, "alpha": 73.56, "beta": 62.99, "gamma": 65.01}, "sites": [["Pb", "2i", 0.1933, 0.3723, 0.2406], ["Hg", "2i", 0.215, 0.8519, 0.3075], ["Hg", "2i", 0.2971, 0.1328, 0.6913], ["S", "2i", 0.3053, 0.6271, 0.7839], ["O", "2i", 0.0208, 0.2873, 0.6073], ["O", "2i", 0.1241, 0.7763, 0.7086], ["O", "2i", 0.2928, 0.6936, 0.9512], ["O", "2i", 0.264, 0.4362, 0.843], ["O", "2i", 0.4155, 0.0165, 0.2431], ["O", "2i", 0.455, 0.3965, 0.3729]], "relaxed_in": "r²SCAN", "before_relaxation": {"source": "a calculated one from the Open Quantum Materials Database", "space_group": "P-1", "cell": {"a": 6.991, "b": 7.458, "c": 7.475, "alpha": 73.4, "beta": 66.33, "gamma": 62.72}, "sites": [["Pb", "2i", 0.1683, 0.3767, 0.2544], ["Hg", "2i", 0.156, 0.8715, 0.2746], ["Hg", "2i", 0.3512, 0.1273, 0.7173], ["S", "2i", 0.3051, 0.6479, 0.7676], ["O", "2i", 0.0708, 0.2709, 0.6218], ["O", "2i", 0.1494, 0.7365, 0.6453], ["O", "2i", 0.2221, 0.7844, 0.9162], ["O", "2i", 0.3086, 0.4424, 0.8651], ["O", "2i", 0.3576, 0.0285, 0.2085], ["O", "2i", 0.4631, 0.37, 0.3674]]}}, "values": {"formation_energy_eV_per_atom": -1.113, "energy_above_hull_meV_per_atom": 1, "cohesive_energy_eV_per_atom": 3.49, "band_gap_eV": 2.84, "gap_is_direct": false, "least_direct_gap_eV": 2.93, "density_g_per_cm3": 7.7, "volume_Å3_per_atom": 15.88, "magnetic_order": "none", "formation_energy_with_spin_orbit_eV_per_atom": -1.078, "band_gap_with_spin_orbit_eV": 2.78, "least_direct_gap_with_spin_orbit_eV": 2.88, "dimensions_of_bonding": 2, "is_polar": false, "nearest_neighbours_Å": {"S–O": 1.48, "Hg–O": 2.01, "Pb–O": 2.45}, "neighbours": {"Pb": "8 O at 2.45 to 2.96 Å [1 more O at 3.09 Å]", "Hg1 and Hg2": "4 O (2 at 2.01 to 2.03 and 2 at 2.74 to 2.83 Å, the nearest two 173 to 176° apart) [HgO₄, with angles of 74 to 176°; more O from 3.07 Å]", "S": "4 O (2 at 1.48 and 2 at 1.49 Å)", "O1": "2 Hg at 2.03 Å (114° apart) and 2 Pb at 2.55 and 2.66 Å", "O2": "1 S at 1.49 Å, 1 Pb at 2.65 Å and 2 Hg at 2.78 and 2.83 Å", "O3": "1 S at 1.48 Å and 2 Pb at 2.88 and 2.96 Å", "O4": "1 S at 1.48 Å, 1 Hg at 2.74 Å and 1 Pb at 2.84 Å", "O5": "2 Hg at 2.01 and 2.02 Å (113° apart) and 1 Pb at 2.45 Å", "O6": "1 S at 1.49 Å, 1 Pb at 2.50 Å and 1 Hg at 2.80 Å"}, "shortest_distances_of_other_pairs_Å": {"Pb–S": 3.31, "Hg–Hg": 3.35, "Pb–Hg": 3.7}, "lowest_mixture_of_other_formulas": [{"formula": "PbSO4", "space_group": "Pnma", "share_of_atoms": 0.6, "formation_energy_eV_per_atom": -1.587}, {"formula": "HgO", "space_group": "Pnma", "share_of_atoms": 0.4, "formation_energy_eV_per_atom": -0.403, "structure_is_from": "the Materials Project"}], "energy_above_that_mixture_meV_per_atom": 1}, "notes_on_the_results": {"notes": ["DFT reaches this structure both by itself and after a learned potential has taken the relaxation's first steps. No distortion of lower symmetry was looked for, except any that an order of spins or orbitals brings, so the crystal may be unstable against one.", "The crystal's relaxation moved far from the starting structure.", "Through its 8 O, Pb shares edges with 2 Pb, 3 Hg and 2 S, and corners with 4 Hg and 1 S. Through its 4 O, Hg1 shares edges with 2 Pb and 1 Hg, and corners with 1 Pb, 2 Hg (Hg–O–Hg 113 to 114°) and 2 S. Through its 4 O, Hg2 shares an edge with 1 Pb, and corners with 3 Pb, 2 Hg (Hg–O–Hg 113 to 114°) and 2 S. Through its 4 O, S shares edges with 2 Pb, and corners with 1 Pb and 4 Hg.", "The strongest bonds, judged by their lengths, form layers, and the shortest contact between those is Pb–O at 2.84 Å.", "The formation energy is relative to fcc Pb, solid Hg, orthorhombic S₈ and O₂ molecules.", "No moments survive from a start with parallel spins.", "The band gap is indirect, from Γ to a point near k = (−0.02, 0.41, 0.07). The least direct gap lies at a point near k = (0, 0.33, 0.13). Here k is in the reciprocal axes of the conventional cell."]}, "run_times": {"relaxation_and_ground_state": ["The learned potential PET-MAD, first guess at the structure, which DFT may not use (20 atoms): 20 s on 4 vCPUs (AMD EPYC).", "r²SCAN single point, 2 runs (20 atoms, 36 k-points, spin-polarised): 12 to 15 s each on 16 vCPUs (Intel Xeon).", "r²SCAN single point (20 atoms, 3×3×3 k-mesh): 26 s on 4 vCPUs (Intel Xeon).", "r²SCAN relaxation, 4 runs (20 atoms): from 11 s (3×3×3 k-mesh, 8 steps) to 29 s (144 k-points, 2 steps) on 16 vCPUs (Intel Xeon), summing to 81 s.", "r²SCAN single point with band energies, 3 runs (20 atoms, 36 k-points): from 5 s (bands at 15 k-points) to 22 s (bands at 125 k-points) on 16 vCPUs, summing to 42 s.", "r²SCAN+SOC single point with band energies (20 atoms, 3×3×3 k-mesh, bands at 17 k-points): 22 s on 16 vCPUs (Intel Xeon).", "Together these used 49 vCPU-minutes."]}}